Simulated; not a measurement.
{"formula": "Zn3BeO4", "space_group": "Pmn2_1", "property": "point defect", "of": {"defect": "Li on Zn's site", "site": ["Zn", "2a", 0, 0.1536, 0]}, "method": {"name": "HSE06 supercell at one k-point, with the atoms held where r²SCAN left them after a search in PBEsol, and corrected for its size", "program": "VASP 6.6.1, with our DFT code for the band gap and the permittivities, and pydefect 0.10.1 for the correction", "known_error": "Only two deep acceptors' levels were checked, which were 0.06 and 0.13 eV deeper than measured; it binds localised holes less deeply than our study in r²SCAN, by up to 2 eV in the widest gaps."}, "notes": ["Only the nearest neighbours are listed, so longer bonds may be left out.", "The remaining notes are on the crystal's structure and ground state.", "The gap of an oxide of Zn, Cd, In or tetravalent Sn in r²SCAN is often half the real one."], "caution": "Some of these results are doubtful; see the notes after them.", "values": {"host_band_gap_eV": 3.48, "stable_charges": [0, -1], "further_charges_may_be_stable": true, "transition_levels": [{"charges": "0/-1", "above_valence_band_eV": null, "below_conduction_band_eV": null}]}, "structure": {"cell": {"a": 6.163, "b": 5.35, "c": 5.011}, "sites": [["Zn", "2a", 0, 0.1536, 0], ["Zn", "4b", 0.2476, 0.3283, 0.4979], ["Be", "2a", 0, 0.8273, 0.4966], ["O", "2a", 0, 0.1199, 0.6066], ["O", "2a", 0, 0.8229, 0.1689], ["O", "4b", 0.2231, 0.6817, 0.6047]], "relaxed_in": "r²SCAN", "starting_structure": "a calculated one from the Alexandria database"}, "ground_state": {"method": "r²SCAN", "program": "our DFT code", "energy_above_hull_meV_per_atom": 23, "magnetic_order": "none"}, "notes_on_the_results": {"notes": ["Charges from +1 to −1 were calculated, in a supercell of 64 atoms whose images lie 9.6 Å apart. There, at one mean-value k-point, away from Γ, VASP relaxed ten defect structures with PBEsol, and then, with r²SCAN, the best at each charge that the defect held. A relaxation stops, often at its first step in the second functional, once it is predicted to gain under 4 meV more in the first or 8 meV in the second, and that gain is counted. One that runs out of steps may have up to 50 meV left. The size correction (after Kumagai and Oba) uses a static permittivity of 8.3 to 9.0 by axis. Of two sites it is on the one that is lowest at a charge of −1, by 0.05 eV in PBEsol. Its other charges were started only there, and on another site its levels may differ.", "VASP then ran HSE06 on two of the defect's structures and on the perfect cell, with the atoms held. Those are the states that were stable in r²SCAN or might become so, and the hybrid hasn't tested any other charge. The valence-band top is the perfect cell's highest level, moved by r²SCAN's step from its k-point to the true top, and the gap of 3.5 eV is HSE06's by our DFT code.", "As the Fermi level rises through the gap, the defect's charge goes from 0 to −1. (0/−1) isn't settled: at a charge of 0, the study in r²SCAN, with self-interaction taken out, traps its hole, and the hybrid binds it less than that study does, and by under 0.6 eV if at all, on a structure from that study. It isn't known whether the defect can turn positive.", "Counting from the valence-band top, the study from r²SCAN's energies, in the same gap, has (0/−1) at 0.67 eV. That study's energy at a charge of 0 isn't plain r²SCAN's, whose self-interaction tends to spread a carrier. The trapped hole's energy is taken from its orbital, as calculated in the same structure without that carrier.", "At a charge of −1, it has 4 O at 1.94 to 2.02 Å, where Zn had 4 O at 1.96 to 1.99 Å.", "With self-interaction taken out, the study in r²SCAN traps a hole 0.67 eV from the valence-band top, at a charge of 0. Methods can differ by half an eV or more on such a carrier, even on one structure.", "These further numbers aren't settled. A state at a charge of 0 isn't counted, since a carrier is bound less than in r²SCAN with its self-interaction taken out. If it is counted, then by HSE06's own states, at 0 and −1, (0/−1) lies 0.32 eV above the valence-band top. The energy of so spread a hole depends on the cell. At its one k-point, the perfect crystal's highest filled level lies 0.13 eV below the valence-band top, and the hole gains up to 0.20 eV by exchange with itself.", "No starting structure put a second hole into the first one's distortion, so a state with two may lie lower than any here, which would deepen its level or add one.", "HSE06 often makes so wide a gap too narrow, by a few tenths of an eV or, in the widest, by over 2 eV, so levels may lie further from one edge or both than is given, and one just inside the true gap may be missed.", "The remaining notes are on the crystal's structure and ground state.", "Learned potentials relaxed some other structures of this formula and put them higher, and DFT didn't calculate them, so one may still be lower."]}, "run_times": {"this_property": ["Our DFT code, r²SCAN single point (16 atoms, 72 k-points): 12 s on 4 vCPUs (AMD EPYC).", "Our DFT code, HSE06 single point (16 atoms, 64 k-points): 37 s on 16 vCPUs (AMD EPYC).", "Our DFT code, r²SCAN single point with band energies (16 atoms, 108 k-points, bands at 4 k-points): 17 s on 4 vCPUs (AMD EPYC).", "Our DFT code, r²SCAN DFPT Γ-point phonons, permittivity and Born charges with their ground state (16 atoms, 96 k-points, further k-points of its own for the field's response): 62 s on 16 vCPUs (AMD EPYC).", "pydefect, finite-size charge corrections, 15 runs: 2 to 3 s each on 4 vCPUs (AMD EPYC), summing to 41 s.", "Its runs, timed or not, include those on the perfect crystal, and the semilocal search for the defect's structures."]}}